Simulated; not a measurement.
{"formula": "LaSc2S4", "space_group": "Cmcm", "property": "orbital make-up of the electronic states", "method": {"name": "r²SCAN, with Löwdin's projections of the states", "program": "our DFT code", "known_error": "In our tests on 61 crystals, our DFT code and VASP agreed within 0.05 eV on a centre and 1 point on a share nine times in ten, but another choice of orbitals often changes a share by 10 to 60% of itself, and typically moves a centre by 0.1 eV, or by 0.3 for an early metal's d and 0.7 for a metal's p."}, "notes": ["Our DFT code projects the states on free atoms' orbitals, made orthogonal by Löwdin's method, and our own script averages over energy, so counts and shares are approximate.", "A shell's centre is the mean energy of the middle 80% of its filled states, over all its element's atoms, and its marks are the means around their 10% and 90% points. Its count includes its share of the bonds, so a formally empty shell has one too.", "Energies are from the Fermi level, and states are counted down to −12 eV, or −17 for La 5d, Sc 3d and S 3p. A shell may have gaps between its marks, so its centre is a mean and needn't be a level. Weight in a distant band can pull a mark far out, and the centre too.", "Densities of states are of both spins, and are converged to about 5%, except beside narrow peaks and in dips. Those at the Fermi level are averaged over about 0.1 eV, so beside a steep edge they take in its tail.", "The rest of the states lies in shells that aren't named, such as most elements' outer s, or in no orbital, as between the atoms. Most metals' empty p shells aren't projected on, so their neighbours' counts and shares take in part of that weight.", "The d shells of La and Sc are wide enough to take in part of the neighbours' states, so their weight in the filled states and at the Fermi level can be too high.", "The f shell of La is empty in the free atom, so its count is mixed in from other states, and its weight in the filled states and at the Fermi level depends much on the projection."], "values": {"filled_shells": {"La 5d": {"electrons_per_atom": 1.8, "centre_eV": null, "lower_mark_eV": null, "upper_mark_eV": -2.5}, "La 4f": {"electrons_per_atom": 0.2, "centre_eV": -3.34, "lower_mark_eV": -5.2, "upper_mark_eV": -0.3}, "Sc 3d": {"electrons_per_atom": 1.7, "centre_eV": null, "lower_mark_eV": null, "upper_mark_eV": -0.4}, "S 3p": {"electrons_per_atom": 4.7, "centre_eV": -4.64, "lower_mark_eV": -6.1, "upper_mark_eV": -3.3}}, "states_at_the_fermi_level_per_eV_per_atom": 0.33, "mean_states_per_eV_per_atom_in_ranges_from_the_fermi_level": {"−1.5 to 0 eV": 0.095, "−0.3 to 0 eV": 0.19, "0 to 0.3 eV": 0.52, "0 to 1.5 eV": 1.4}, "shares_at_the_fermi_level_percent": {"Sc 3d": 67, "La 5d": 12, "La 4f": 8, "S 3p": 7, "the rest": 7}, "states_at_the_fermi_level_per_eV_per_atom_of_its_element": {"La 5d": 0.28, "La 4f": 0.18, "Sc 3d": 0.78, "S 3p": 0.041}}, "structure": {"cell": {"a": 3.813, "b": 12.258, "c": 12.746}, "sites": [["La", "4c", 0, 0.1183, 0.25], ["Sc", "8f", 0, 0.3709, 0.0623], ["S", "4a", 0, 0, 0], ["S", "4c", 0, 0.4435, 0.25], ["S", "8f", 0, 0.2684, 0.6141]], "relaxed_in": "r²SCAN", "starting_structure": "a calculated one from the Alexandria database"}, "ground_state": {"method": "r²SCAN", "program": "our DFT code", "energy_above_hull_meV_per_atom": 3, "magnetic_order": "none"}, "notes_on_the_results": {"notes": ["Part of La 5d lies far down, among the s bands, which pull its lower mark down to −13.6 eV, and can pull its centre too, which comes out at −5.57 eV, so neither is given as a value.", "Part of Sc 3d lies far down, among the s bands, which pull its lower mark down to −10.2 eV, and can pull its centre too, which comes out at −4.27 eV, so neither is given as a value.", "Within 1.5 eV of the Fermi level the density of states, per eV and atom and averaged over about 0.1 eV, is highest (4.82) at the upper end of that range. Unaveraged, it is under 0.002, as in a gap or a very light band, from about −2.48 to −1.48 eV."]}, "run_times": {"this_property": ["Our DFT code, r²SCAN single point with density of states (14 atoms, 300 k-points, 1,944-point k-mesh for the density of states): 55 s on 16 vCPUs (AMD EPYC)."]}}